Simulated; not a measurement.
{"formula": "La7ReBr12", "space_group": "R-3", "property": "relaxed structure and formation energy", "method": {"name": "r²SCAN+rVV10", "program": "dft", "known_error": "On compounds with a large volume per atom in our tests, it missed measured formation enthalpies by 0.06 eV per atom and volumes by 1.7% on average. Its competing phases and elements may have used any of our builds. Put on one zero, their energies agreed within 0.13 meV per atom in nine of ten, but about one magnetic run in fifty ended in another state."}, "notes": ["A learned potential took the relaxation's first steps, and DFT finished it. No distortion of lower symmetry was looked for, except any that an order of spins or orbitals brings, so the crystal may be unstable against one.", "The values with spin–orbit coupling rest on a further run, with no atom moved and the spins started along c. All the others leave it out.", "The hull is built from a list of measured and predicted phases of these elements, in the same method. Most of those were relaxed by a learned potential and then loosely by DFT, which in a few left the potential's cell as it was.", "In our tests the cohesive energies of 22 transition metals missed by 0.4 eV per atom on average, and a compound carries its elements' errors in proportion.", "A label such as La1 counts that element's sites, in the structure's order.", "The formation energy is relative to double hcp La, hcp Re and solid Br₂.", "Our list of phases has no other structure of this formula, so none was compared.", "Without a U, r²SCAN+rVV10 can turn an insulating oxide or halide with moments into a metal.", "r²SCAN+rVV10 can give a metal moments that are too large, or that the real one lacks, and can choose the wrong order."], "caution": "Some of these results are doubtful; see the notes after them.", "values": {"formation_energy_eV_per_atom": -1.851, "energy_above_hull_meV_per_atom": 29, "cohesive_energy_eV_per_atom": 4.62, "band_gap_eV": 0.0, "states_at_fermi_level_per_eV_per_atom": 0.18, "unenhanced_sommerfeld_coefficient_mJ_per_K2_per_mol_of_atoms": 0.43, "density_g_per_cm3": 4.89, "volume_Å3_per_atom": 35.92, "magnetic_order": "ferrimagnetic", "kind_of_order_is_decided_in_this_method": false, "net_moment_μB_per_formula_unit": 1.0, "formation_energy_with_spin_orbit_eV_per_atom": -1.843, "band_gap_with_spin_orbit_eV": 0.0, "states_at_fermi_level_with_spin_orbit_per_eV_per_atom": 0.18, "dimensions_of_bonding": 3, "is_polar": false, "nearest_neighbours_Å": {"La–Re": 2.8, "La–Br": 2.97}, "neighbours": {"La1 and La2": "6 Br at 2.97 to 3.04 Å [LaBr₆ octahedron, angles 87 to 99°]", "La3 and La5": "1 Re at 2.80 to 2.81 Å, 5 Br at 3.03 to 3.19 Å and 4 La at 3.96 to 4.00 Å", "La4": "1 Re at 2.84 Å, 5 Br at 3.04 to 3.15 Å and 5 La (2 at 3.98, 2 at 4.00 and 1 at 4.08 Å)", "La6": "1 Re at 2.83 Å and 5 Br at 3.02 to 3.17 Å", "Re1, Re2 and Re3": "6 La at 2.80 to 2.84 Å [octahedron]", "Br1, Br2, Br3, Br4, Br5, Br6, Br7 and Br8": "3 La at 2.97 to 3.19 Å"}, "lowest_mixture_of_other_formulas": [{"formula": "La2Br5", "space_group": "P2_1/m", "share_of_atoms": 0.642, "formation_energy_eV_per_atom": -2.213, "structure_is_from": "the Materials Project"}, {"formula": "LaBr", "space_group": "P6_3/mmc", "share_of_atoms": 0.233, "formation_energy_eV_per_atom": -1.605, "structure_is_by_analogy": true}, {"formula": "La2Re2Br", "space_group": "P6_3/mmc", "share_of_atoms": 0.125, "formation_energy_eV_per_atom": -0.687, "structure_is_by_analogy": true}], "energy_above_that_mixture_meV_per_atom": 29}, "structure": {"cell": {"a": 15.384, "c": 42.064}, "sites": [["La", "6c", 0, 0, 0.1199], ["La", "6c", 0, 0, 0.3693], ["La", "18f", 0.0424, 0.166, 0.2114], ["La", "18f", 0.0431, 0.1663, 0.7108], ["La", "18f", 0.0439, 0.1669, 0.9617], ["La", "18f", 0.0444, 0.1678, 0.4614], ["Re", "3a", 0, 0, 0], ["Re", "3b", 0, 0, 0.5], ["Re", "6c", 0, 0, 0.2494], ["Br", "18f", 0.0206, 0.5838, 0.6666], ["Br", "18f", 0.0229, 0.585, 0.4161], ["Br", "18f", 0.0235, 0.5863, 0.9157], ["Br", "18f", 0.0239, 0.589, 0.1657], ["Br", "18f", 0.0455, 0.175, 0.837], ["Br", "18f", 0.0468, 0.1745, 0.5867], ["Br", "18f", 0.05, 0.1874, 0.085], ["Br", "18f", 0.0501, 0.1895, 0.3351]], "relaxed_in": "r²SCAN+rVV10", "before_relaxation": {"source": "a guess, made by putting other elements into another crystal's structure, and relaxing or resizing it with learned potentials", "space_group": "R-3", "cell": {"a": 15.539, "c": 10.971}, "sites": [["La", "3a", 0, 0, 0], ["La", "18f", 0.0368, 0.1648, 0.3529], ["Re", "3b", 0, 0, 0.5], ["Br", "18f", 0.0214, 0.5794, 0.157], ["Br", "18f", 0.0398, 0.1698, 0.8363]]}}, "notes_on_the_results": {"notes": ["The states at the Fermi level are averaged over about 0.1 eV. Its bands overlap so little that this average may be what gives it most of them, so they and the Sommerfeld coefficient are only rough.", "The crystal's relaxation began in space group R-3 with 20 atoms in the primitive cell, and didn't keep that symmetry.", "Through their 6 Br, La1 and La2 each share edges with 6 La. Through their 5 Br, La3 to La6 each share edges with 2 La, and corners with 6 La (La–Br–La 79 to 178°). That count leaves out Re.", "The magnetic order is undecided, since the lowest states are too close to rank with confidence.", "The La ions lie on a symmetry axis and, by a rough count from the net moment, may have their d level partly filled, and no run started from a Jahn–Teller distortion that alternates from ion to ion. So r²SCAN+rVV10 could have missed a gap that needs such a distortion, or an order of the orbitals or charges.", "Any gap is under 0.05 eV, as the valence and conduction bands touch or nearly do.", "With spin–orbit coupling any gap is at most 0.04 eV."]}, "run_times": {"relaxation_and_ground_state": ["The learned potential PET-MAD, first guess at the structure, which DFT may not use (20 atoms): 12 s on 4 vCPUs (AMD EPYC).", "r²SCAN+rVV10 single point, 28 runs (spin-polarised): from 8 s (20 atoms, 3×3×3 k-mesh, light settings) to 96 s (80 atoms, 9 k-points, light settings) on 16 vCPUs, summing to 18 min.", "r²SCAN+rVV10 single point (20 atoms, 3×3×3 k-mesh, light settings): 11 s on 4 vCPUs (AMD EPYC).", "r²SCAN+rVV10 relaxation, 7 runs: from 15 s (20 atoms, 162 k-points, 2 steps) to 14 min (80 atoms, 16 k-points, spin-polarised, 14 steps) on 16 vCPUs, summing to 20 min.", "r²SCAN+rVV10 single point with band energies, 3 runs (80 atoms, 16 k-points, spin-polarised): from 7.0 min (bands at 22 k-points) to 19 min (bands at 47 k-points) on 16 vCPUs, summing to 34 min.", "r²SCAN+rVV10 single point with density of states (80 atoms, 2×2×2 k-mesh, 4×4×4 k-mesh for the density of states, spin-polarised): 22 min on 16 vCPUs (Intel Xeon).", "r²SCAN+rVV10+SOC single point with density of states (80 atoms, 2×2×2 k-mesh, 4×4×4 k-mesh for the density of states): 3.7 h on 32 vCPUs (Intel Xeon).", "r²SCAN+rVV10+SOC single point with band energies (80 atoms, 2×2×2 k-mesh, bands at 11 k-points): 14 min on 16 vCPUs (Intel Xeon).", "Together these used 148 vCPU-hours."]}}